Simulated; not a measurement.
{"formula": "Sr2Cu(HSeO3)2(SeO3)2", "space_group": "P-1", "property": "vacancy", "of": {"defect": "Cu vacancy", "charge": 0}, "method": {"name": "r²SCAN supercell, relaxed in a fixed cell", "program": "dft", "known_error": "In 25 pure metals the vacancy's energy was 0.3 eV from the measured one on average and up to 1.1 eV off, and five vacancies other than O's in compounds with a gap were 0.2 to 1.1 eV too low; no alloy or metallic compound was checked, and of magnetic compounds only two oxides, whose O vacancies were 0.3 and 0.9 eV too high."}, "notes": ["Only the neutral defect was calculated, though in a crystal with a gap a charged one may cost less.", "The remaining notes are on the crystal's structure and ground state.", "r²SCAN can choose the wrong magnetic order, or give one to a crystal that really has none."], "caution": "The crystal's structure or ground state is in some doubt; see the notes after the results.", "values": {"formation_energy_with_its_atom_put_in_its_element_eV": null, "element_as": null, "change_of_net_moment_muB": null}, "structure": {"cell": {"a": 5.269, "b": 6.997, "c": 9.157, "alpha": 66.76, "beta": 75.6, "gamma": 80.44}, "sites": [["Sr", "2i", 0.1692, 0.1913, 0.5586], ["Cu", "1a", 0, 0, 0], ["H", "2i", 0.3691, 0.5966, 0.2423], ["Se", "2i", 0.1959, 0.5458, 0.778], ["Se", "2i", 0.3997, 0.0352, 0.185], ["O", "2i", 0.1277, 0.5301, 0.6147], ["O", "2i", 0.1323, 0.7952, 0.7549], ["O", "2i", 0.2034, 0.8689, 0.1708], ["O", "2i", 0.3058, 0.1117, 0.8374], ["O", "2i", 0.3361, 0.9625, 0.3877], ["O", "2i", 0.4459, 0.4514, 0.2787]], "relaxed_in": "r²SCAN", "starting_structure": "a calculated one from the Materials Project"}, "ground_state": {"method": "r²SCAN", "program": "dft", "energy_above_hull_meV_per_atom": 0, "magnetic_order": "antiferromagnetic"}, "notes_on_the_results": {"notes": ["Its energy isn't settled. It changes the moments of atoms over 5.2 Å away by up to 0.7 μB, so the supercell has left the crystal's magnetic state. In a supercell of 126 atoms that repeats every 12.1 Å, the calculation gave 3.30 eV for the vacancy, against fcc Cu (space group Fm-3m). The cell's net moment changed by 1.00 μB. A lone vacancy's energy in this crystal may be very different, so nothing here counts as a value. A learned potential (PET-OMat) gave DFT its first guess. Three further starting structures for DFT had a new bond between two of the vacancy's anions. Those gave no clearly lower form.", "The remaining notes are on the crystal's structure and ground state.", "Learned potentials relaxed some other structures of this formula and put them higher, and DFT didn't calculate them, so one may still be lower.", "Without a U, the gap in r²SCAN of a compound with moments on an open d shell can be several times too narrow."]}, "run_times": {"this_property": ["The learned potential PET-OMat, relaxations of a supercell with a vacancy (125 atoms, 1 defect position): 7.6 min on 16 vCPUs (AMD EPYC).", "r²SCAN relaxation in a fixed cell, 6 runs (4 k-points, spin-polarised): from 99 s (126 atoms, 6 steps) to 5.3 min (125 atoms, 14 steps) on 16 vCPUs (Intel Xeon), summing to 20 min.", "r²SCAN single point, 4 runs (spin-polarised): from 15 s (42 atoms, 12 k-points) to 2.8 min (125 atoms, 12 k-points) on 16 vCPUs (Intel Xeon), summing to 5.1 min.", "Together these used 8.7 vCPU-hours.", "Its runs, timed or not, include those on the perfect crystal, but not any shared ones behind its element's energy."]}}